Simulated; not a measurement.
{"formula": "C23H19N3S2", "space_group": "C2", "property": "effective masses", "method": {"name": "r²SCAN+rVV10 without spin–orbit coupling or phonons, as the bare bands' conductivity masses, averaged over each edge's carriers at 300 K", "program": "The DFT code and BoltzTraP2 26.3.1"}, "notes": ["A carrier's mass is the harmonic mean over directions.", "The distance to the next band is the least at one k-point, among the states within 0.1 eV of the edge.", "A density-of-states mass gives the effective density of states at 300 K, and can lie under the conductivity mass where a band isn't parabolic.", "Values are capped at 50 mₑ. A heavier mass is only rough, and the interpolation's noise can make it far too light.", "Coordinates of k are in the reciprocal axes of the conventional cell.", "The remaining notes are on the crystal's structure and ground state.", "In a crystal of molecules, the gap in r²SCAN+rVV10 was typically 35 to 45% narrower than by G₀W₀ in our tests."], "values": {"electron_mass_mₑ": 3.2, "electron_masses_by_direction_mₑ": {"along c": 2.1, "along b": 2.4, "normal to the bc plane": 38}, "electron_density_of_states_mass_mₑ": 3.1, "effective_density_of_conduction_states_at_300_K_per_cm3": 1.4e+20, "conduction_bottom_at": "Γ", "distance_to_the_next_conduction_band_eV": 0.3, "hole_mass_mₑ": 18, "hole_masses_by_direction_mₑ": {"along c": 10, "normal to the bc plane": 21, "along b": "over 50"}, "hole_density_of_states_mass_mₑ": 14, "effective_density_of_valence_states_at_300_K_per_cm3": 1.3e+21, "valence_top_at": "near k = (0.18, 0.21, −0.44)", "distance_to_the_next_valence_band_eV": 0.06}, "structure": {"cell": {"a": 22.947, "b": 7.492, "c": 5.464, "beta": 102.39}, "sites": [["C", "2a", 0, 0, 0], ["C", "4c", 0.03, 0.2798, 0.8576], ["C", "4c", 0.0308, 0.0938, 0.8492], ["C", "4c", 0.0643, 0.3861, 0.7116], ["C", "4c", 0.1026, 0.638, 0.4914], ["C", "4c", 0.1306, 0.4523, 0.4716], ["C", "4c", 0.1861, 0.9331, 0.1247], ["C", "4c", 0.1948, 0.4417, 0.6174], ["C", "4c", 0.2016, 0.0182, 0.3562], ["C", "4c", 0.2106, 0.3582, 0.8498], ["C", "4c", 0.2301, 0.8536, 0.0221], ["C", "4c", 0.2391, 0.522, 0.5158], ["H", "2a", 0, 0.8554, 0], ["H", "4c", 0.0553, 0.0279, 0.7264], ["H", "4c", 0.0679, 0.6663, 0.3253], ["H", "4c", 0.1302, 0.4262, 0.2739], ["H", "4c", 0.1356, 0.7447, 0.5203], ["H", "4c", 0.1398, 0.9277, 0.0263], ["H", "4c", 0.1676, 0.0805, 0.4382], ["H", "4c", 0.177, 0.2925, 0.9299], ["H", "4c", 0.2188, 0.7857, 0.8431], ["H", "4c", 0.2273, 0.5874, 0.3348], ["N", "2a", 0, 0.3715, 0], ["N", "4c", 0.0941, 0.319, 0.5624], ["S", "4c", 0.0671, 0.6203, 0.757]], "relaxed_in": "r²SCAN+rVV10", "starting_structure": "a measured one from the Crystallography Open Database"}, "ground_state": {"method": "r²SCAN+rVV10", "program": "dft", "energy_above_hull_meV_per_atom": 204, "magnetic_order": "none"}, "notes_on_the_results": {"notes": ["The valence band comes within 0.02 eV of its top at the zone-boundary point k = (0.5, 0.5, −0.5) too.", "Holes, whose edge lies at a point near k = (0.18, 0.21, −0.44): 10.0 mₑ along c, 20.7 normal to the bc plane and 62 along b, with a harmonic mean of 18.2. Their band comes within 0.02 eV of that edge at the zone-boundary point k = (0.5, 0.5, −0.5). Their density-of-states mass, with all bands and valleys, is 14.1 mₑ. At the edge's own wavevector, the next band lies 0.14 eV lower. Among the states within 0.1 eV of the edge, that vertical distance falls to about 0.06 eV."], "on_the_method": {"known_error": "We have no test on crystals of molecules or on bands as narrow as its electrons' and holes', whose masses depend strongly on the functional, and whose real carriers often hop as small polarons."}}, "run_times": {"this_property": ["r²SCAN+rVV10 single point with band energies, 5 runs (47 atoms, 25 k-points): from 7 s (bands at 1 k-point) to 64 s (bands at 320 k-points) on 16 vCPUs, summing to 3.0 min.", "BoltzTraP2, band interpolation and Boltzmann transport (47 atoms, 6 bands, 218 irreducible k-points): 4 s on 4 vCPUs (AMD EPYC).", "Together these used 49 vCPU-minutes."]}}